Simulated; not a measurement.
{"formula": "Ca2Ir2Ge2B", "space_group": "C2/m", "property": "Mössbauer parameters", "of": {"nucleus": "193Ir"}, "method": {"name": "r²SCAN", "program": "dft", "known_error": "These runs use's own PAW data, which differ from the ground state's."}, "notes": ["Spin–orbit coupling is left out, which can move the gradients at and beside Ir. In our tests it moved some heavy elements' by next to nothing, and Bi's in Bi₂Se₃ by over half."], "values": {"sites": {"Ir": {"isomer_shift_mm_per_s": 0.73, "quadrupole_splitting_mm_per_s": 0.8, "Vzz_1e21_V_per_m2": 4.93, "asymmetry": 0.55, "Vzz_axis": "at 73° to its shortest bond (to B)"}}}, "structure": {"cell": {"a": 11.108, "b": 4.248, "c": 7.145, "beta": 129.44}, "sites": [["Ca", "4i", 0.4344, 0, 0.1684], ["Ir", "4i", 0.2044, 0, 0.3116], ["Ge", "4i", 0.1561, 0, 0.6044], ["B", "2a", 0, 0, 0]], "relaxed_in": "r²SCAN", "starting_structure": "a guess, made by putting other elements into another crystal's structure, and relaxing or resizing it with learned potentials"}, "ground_state": {"method": "r²SCAN", "program": "dft", "energy_above_hull_meV_per_atom": 0, "magnetic_order": "none"}, "notes_on_the_results": {"notes": ["The parameters are for atoms at rest. Velocities are for the γ ray of 73 keV. The splitting has the sign of eQVzz, for the ground level's tabulated quadrupole moment Q of +751 mb (Stone, IAEA, INDC(NDS)-0833, 2021).", "By Löwdin's projections in the DFT code, Ir's d orbitals hold 7.99 electrons, and dxy + dx²−y² − (dxz + dyz)/2 − dz² is 0.00, with z along the axis of Vzz. These counts move charge from anions to cations, so they compare only between sites with like neighbours, and to about 0.03 electron. A positive imbalance makes Vzz more positive, but uneven p orbitals, which aren't counted, often outweigh it.", "The isomer shift is against Ir metal, from the density at the nucleus by a straight line that is fitted to the measured shifts of 7 sites. So few sites make the known error itself unsure, and five of them are complex ions, which we calculated in salts of our own choice."]}, "run_times": {"this_property": ["r²SCAN single point with electric field gradients (7 atoms, 3,200 k-points): 1.9 min on 16 vCPUs (Intel Xeon).", "r²SCAN single point with electric field gradients on a coarser k-mesh as a check (7 atoms, 1,512 k-points): 2.4 min on 4 vCPUs (Intel Xeon).", "r²SCAN single point (7 atoms, 720 k-points): 12 s on 16 vCPUs (AMD EPYC).", "Together these used 44 vCPU-minutes."]}}